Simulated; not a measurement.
{"material": "amorphous Al₃₅Y₂₃B₂₁Si₂₁ oxide", "family": "silicate glasses and oxynitrides", "design": {"base": "Al", "second": "Y", "second_percent": 23, "third": "B", "third_percent": 21, "fourth": "Si", "fourth_percent": 21, "nitrogen": 0}, "nominal_atomic_percent": {"Al": 13.44, "B": 8.06, "O": 61.61, "Si": 8.06, "Y": 8.83}, "method": "One cell of this glass, which learned potentials quenched from the melt and DFT then relaxed. One cell's values scatter about the glass's. Springs kept the hot anions from pairing. So fast a quench leaves more disorder than a real glass has, and the composition may really crystallise or unmix. VASP then calculated the cells in r²SCAN+rVV10 at one k-point, without spin. A cell counts as relaxed if no force is over 0.15 eV/Å. A learned potential proposes how the ions follow a strain or a field, and directions in which it slides are pinned. That can leave one cell's modulus a fifth too high. The moduli are Voigt's averages, an upper bound. Neighbours are counted within 1.32 times the cation's usual distance to its three nearest anions, and their means are over the cations. The mean bond length averages each kind of bond's median. The formation energy is from the elements' crystals and molecules, whose runs had their own cutoff and k-meshes, with no correction. The electrons' responses are plain r²SCAN's. The spectrum is of independent electrons on a finer mesh, with the empty bands raised by HSE06's shift. Tauc's line is fitted where α is 30,000 to 200,000 per cm, and no gap is given where it ends well below the cells' lowest transitions. The index is at 633 nm, from ε∞ in a finite field, with that spectrum's dispersion.", "check_against_measurements": {"summary": "Against measurements on dense films and bulk glasses of oxides and oxynitrides, this method's mean error, and its root-mean-square error in a change, were: density 1% low and 5% (45 cases); Young's modulus 18% low and 21% (29 cases); index 1% high and 3% (34 cases); dielectric constant κ 3% low and 37% (76 cases); Tauc gap 13% low and 23% (31 cases, and 1 with no value). Over amorphous materials of all sorts, they were 1% high and 2% for 50 bond lengths, and 1% high and 13% for 53 coordination numbers. No formation energy or thermal conductivity was compared.", "properties": {"density": {"bar": "met", "least_change_taken_as_resolved": "12%"}, "Young's modulus": {"bar": "missed, with an error in a change of 21% (23% among films), against a bar of 11% and 64% for predicting no change", "least_change_taken_as_resolved": "26%"}, "refractive index": {"bar": "missed, with an error in a change of 4.1% among films, against a bar of 3.5% and 19% for predicting no change", "least_change_taken_as_resolved": "7%"}, "dielectric constant κ": {"bar": "missed, with an error in a change of 37% (45% among films), against a bar of 15% and 90% for predicting no change", "least_change_taken_as_resolved": "45%"}, "Tauc gap": {"bar": "missed, with an error in a change of 23%, against a bar of 9% and 39% for predicting no change", "least_change_taken_as_resolved": "26%"}, "mean bond length": {"bar": "missed, with an error in a change of 2.7% among films, against a bar of 2% and 22% for predicting no change", "least_change_taken_as_resolved": "4%"}, "mean coordination number": {"bar": "missed, with an error in a change of 13% (15% among films), against a bar of 10% and 69% for predicting no change", "least_change_taken_as_resolved": "17%"}}}, "atoms_in_the_cell": {"Al": 13, "B": 8, "O": 61, "Si": 8, "Y": 9}, "density_g_per_cm3": 3.335, "youngs_modulus_gpa": 103.83, "mean_coordination": 4.605, "mean_bond_length_angstrom": 1.885, "formation_energy_ev_per_atom": -3.193, "static_dielectric_constant": 7.836, "refractive_index": 1.678, "tauc_gap_ev": 6.49, "bulk_modulus_gpa": 74.035, "shear_modulus_gpa": 40.999, "electronic_dielectric_constant": 2.773, "hse06_gap_between_levels_at_gamma_ev": 5.856, "failures": [], "structure_from_the_learned_potential": {"cubic_cell_side_angstrom": 10.681, "positions_angstrom": {"Al": [[4.282, 1.092, 6.774], [2.482, 8.805, 1.093], [10.546, 9.119, 2.909], [8.071, 4.453, 7.093], [3.659, 1.334, 4.208], [5.442, 5.623, 0.362], [2.005, 2.753, 1.758], [9.135, 9.05, 6.308], [9.105, 0.835, 4.081], [8.538, 8.85, 9.614], [5.304, 2.279, 9.956], [7.468, 4.885, 2.452], [7.739, 0.573, 9.695]], "B": [[3.799, 4.119, 10.64], [0.576, 1.961, 8.358], [3.693, 9.529, 5.986], [7.834, 7.755, 2.74], [5.311, 7.596, 5.908], [2.175, 3.55, 4.435], [3.411, 0.525, 0.444], [7.693, 6.87, 5.687]], "O": [[2.346, 2.417, 3.507], [0.239, 9.207, 6.325], [6.976, 1.856, 10.568], [6.51, 8.38, 2.564], [9.758, 4.254, 6.698], [0.679, 4.92, 2.435], [3.999, 10.038, 7.415], [2.609, 8.573, 6.168], [4.654, 1.012, 0.34], [1.144, 3.195, 8.639], [8.543, 10.232, 5.218], [8.821, 3.818, 2.303], [0.299, 2.721, 1.264], [3.255, 0.085, 5.367], [0.897, 9.322, 1.492], [4.285, 2.401, 5.452], [9.097, 10.361, 10.413], [7.626, 0.884, 3.155], [10.352, 0.184, 3.043], [2.061, 7.168, 0.545], [9.552, 2.304, 4.868], [8.995, 7.3, 5.784], [9.809, 4.926, 0.195], [0.639, 0.896, 9.217], [8.899, 8.555, 2.718], [8.306, 5.243, 8.695], [0.031, 1.778, 7.112], [6.927, 9.687, 9.501], [5.513, 7.528, 0.21], [1.082, 6.664, 6.192], [1.327, 5.936, 8.828], [5.214, 3.719, 0.418], [7.856, 6.449, 3.012], [3.135, 9.951, 10.568], [2.377, 1.157, 1.084], [2.965, 7.938, 8.856], [2.989, 4.6, 4.215], [7.22, 5.311, 0.581], [3.432, 4.221, 7.324], [1.23, 3.461, 5.391], [2.821, 1.588, 7.669], [2.911, 4.092, 1.122], [5.218, 7.502, 7.358], [5.431, 1.775, 8.244], [3.548, 3.031, 9.681], [0.553, 8.365, 9.233], [6.944, 3.191, 6.697], [6.735, 7.808, 5.427], [4.952, 6.085, 2.085], [8.727, 7.254, 10.275], [7.314, 5.586, 5.98], [4.001, 5.405, 10.066], [8.048, 1.199, 8.085], [6.268, 3.906, 3.253], [4.898, 0.74, 3.185], [8.89, 8.576, 7.945], [4.776, 8.9, 5.355], [6.089, 0.668, 6.183], [0.961, 8.163, 3.93], [4.605, 6.444, 5.385], [3.79, 8.394, 2.198]], "Si": [[5.207, 7.693, 1.815], [8.499, 5.67, 10.279], [2.733, 3.111, 8.235], [1.696, 7.262, 9.64], [10.471, 2.959, 5.98], [6.778, 1.669, 7.254], [1.176, 8.122, 5.517], [10.219, 4.159, 1.595]], "Y": [[2.592, 5.909, 2.468], [6.441, 10.069, 4.352], [1.737, 9.967, 8.069], [10.191, 6.599, 7.764], [5.027, 8.806, 9.026], [6.243, 2.014, 2.055], [3.179, 6.348, 7.22], [0.085, 0.539, 0.754], [5.264, 4.353, 5.172]]}}, "structure_relaxed_by_dft": {"cubic_cell_side_angstrom": 10.668, "positions_angstrom": {"Al": [[4.265, 1.09, 6.756], [2.478, 8.806, 1.082], [10.546, 9.109, 2.907], [8.047, 4.448, 7.097], [3.639, 1.319, 4.187], [5.431, 5.621, 0.37], [2.005, 2.754, 1.755], [9.121, 9.03, 6.302], [9.101, 0.836, 4.089], [8.532, 8.835, 9.603], [5.298, 2.282, 9.95], [7.457, 4.882, 2.47], [7.729, 0.573, 9.685]], "B": [[3.788, 4.125, 10.625], [0.576, 1.958, 8.354], [3.684, 9.513, 5.969], [7.835, 7.747, 2.746], [5.32, 7.594, 5.888], [2.175, 3.543, 4.444], [3.401, 0.525, 0.425], [7.698, 6.856, 5.662]], "O": [[2.34, 2.421, 3.503], [0.238, 9.178, 6.309], [6.975, 1.866, 10.553], [6.512, 8.379, 2.554], [9.74, 4.259, 6.704], [0.669, 4.928, 2.44], [3.992, 10.024, 7.396], [2.612, 8.546, 6.157], [4.655, 0.989, 0.317], [1.146, 3.197, 8.632], [8.532, 10.224, 5.222], [8.805, 3.811, 2.308], [0.302, 2.724, 1.256], [3.233, 0.076, 5.347], [0.893, 9.313, 1.482], [4.257, 2.391, 5.434], [9.088, 10.347, 10.403], [7.63, 0.881, 3.149], [10.359, 0.185, 3.065], [2.068, 7.161, 0.55], [9.526, 2.316, 4.866], [9.001, 7.284, 5.758], [9.792, 4.919, 0.196], [0.643, 0.892, 9.215], [8.903, 8.545, 2.722], [8.267, 5.229, 8.699], [0.025, 1.78, 7.108], [6.923, 9.673, 9.484], [5.507, 7.525, 0.204], [1.094, 6.632, 6.177], [1.329, 5.91, 8.816], [5.207, 3.723, 0.425], [7.838, 6.442, 3.036], [3.101, 9.944, 10.517], [2.386, 1.159, 1.093], [2.963, 7.918, 8.843], [2.986, 4.6, 4.219], [7.205, 5.308, 0.608], [3.45, 4.213, 7.312], [1.23, 3.45, 5.4], [2.812, 1.584, 7.662], [2.9, 4.103, 1.12], [5.229, 7.506, 7.345], [5.423, 1.772, 8.236], [3.546, 3.025, 9.671], [0.551, 8.343, 9.222], [6.925, 3.188, 6.69], [6.742, 7.803, 5.403], [4.928, 6.101, 2.087], [8.7, 7.248, 10.286], [7.308, 5.575, 5.97], [4.002, 5.407, 10.036], [8.039, 1.19, 8.071], [6.246, 3.903, 3.256], [4.892, 0.738, 3.173], [8.874, 8.539, 7.934], [4.773, 8.888, 5.335], [6.069, 0.67, 6.169], [0.981, 8.136, 3.91], [4.61, 6.436, 5.377], [3.8, 8.438, 2.179]], "Si": [[5.203, 7.706, 1.808], [8.477, 5.665, 10.28], [2.733, 3.11, 8.226], [1.695, 7.237, 9.631], [10.451, 2.964, 5.979], [6.766, 1.663, 7.244], [1.179, 8.096, 5.504], [10.203, 4.154, 1.597]], "Y": [[2.569, 5.917, 2.491], [6.437, 10.056, 4.332], [1.735, 9.947, 8.07], [10.188, 6.556, 7.738], [5.021, 8.804, 9.008], [6.248, 2.018, 2.057], [3.188, 6.339, 7.206], [0.084, 0.545, 0.758], [5.249, 4.342, 5.176]]}}, "run_times": ["melt and quench on the learned potential PET-MAD-S 1.6 (with VASP's single points, to correct its pressure), 6 runs (99 atoms): 4,478 to 8,270 s each on 4 vCPUs (AMD EPYC).", "r²SCAN+rVV10 relaxation in VASP, 6 runs (99 atoms): 296 to 944 s each on 16 vCPUs (AMD EPYC, Intel Xeon).", "r²SCAN response to a field in VASP, 4 runs (99 atoms): 849 to 1,207 s each on 16 vCPUs (AMD EPYC, Intel Xeon).", "r²SCAN+rVV10 force constants in VASP, 4 runs (99 atoms): 468 to 596 s each on 16 vCPUs (AMD EPYC, Intel Xeon).", "r²SCAN+rVV10 elastic constants in VASP, 6 runs (99 atoms): 414 to 1,186 s each on 16 vCPUs (AMD EPYC).", "HSE06 levels in VASP, 4 runs (99 atoms): 126 to 269 s each on 16 vCPUs (AMD EPYC, Intel Xeon).", "r²SCAN optical spectrum in VASP, 4 runs (99 atoms): 272 to 604 s each on 16 vCPUs (AMD EPYC, Intel Xeon)."]}